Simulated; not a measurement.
{"reaction": "SnCl3(StBu) → SnCl3(SH) + Me2C=CH2", "what": "Loss of an alkene from StBu in (tert-butanethiolato)trichlorotin, in the gas", "ligands": {"StBu": "tert-butanethiolato", "SH": "sulfanyl"}, "about": "Each species is calculated as one uncharged molecule in vacuum, in its lowest form found, whatever its form in a real solid, liquid or vapour. Molecules are chosen to fill series, and some have never been made.", "series": ["Loss of an alkene from StBu in MCl3(StBu), in the gas", "Loss of an alkene from X in SnCl3X, in the gas"], "method": {"program": "The DFT code, in Gaussian basis sets, with all electrons and scalar relativity (X2C).", "structures": "Shapes, conformers and spins were searched with the learned potential OrbMol-v2. The lowest few of each spin were then relaxed in PBE0-D3(BJ), which also gave the harmonic vibrations. That used x2c-TZVPPall on C and H, and the energies' basis on other atoms.", "energies": "Single points on those structures, each with a search for lower electronic states, in x2c-TZVPPall (quadruple zeta from K on) with added diffuse functions, and with no counterpoise correction. Open shells are unrestricted, and so is a singlet where that lowers it. Each species has the spin that is lowest in ωB97M-V, which is the main method. ωB97M(2) is a double hybrid.", "CCSD(T)": "On restricted Hartree–Fock orbitals, in x2c-TZVPPall, plus MP2's change on going to x2c-QZVPPall with added diffuse functions. Hf to Hg instead have cc-pwCVTZ-PP and cc-pwCVQZ-PP, with core potentials. The valence is correlated, with any shells just under it, and the rest is frozen. It isn't extrapolated to a complete basis.", "thermal_terms": "An ideal gas at 1 bar, of rigid rotors with PBE0-D3(BJ)'s unscaled harmonic vibrations. The entropy of modes under about 100 cm⁻¹ is damped by Grimme's formula. Only one conformer counts, so entropies and free energies of floppy molecules are rough. All the methods share these terms, and the spin–orbit shift.", "charges_and_bond_orders": "Intrinsic charges and spin populations come from the DFT code's own form of intrinsic atomic orbitals, and bond orders are Wiberg–Mayer indices in similar orbitals.", "spin_orbit_coupling": "Its shift is that of self-consistent two-component PBE0, in a triple-zeta basis with spin–orbit core potentials on heavy atoms. A light degenerate radical has its first-order lowering instead, and a free F, Cl or Br atom has its hydride's shift plus that lowering (an atom's from the DFT code's built-in PBE atom)."}, "check_against_measurements": "This kind of step is unchecked, as the check had no such case. On 16 measured enthalpies of reductive elimination (of H2, CH4, SiH4 or a halogen, mostly from groups 13 and 14), ωB97M-V is off by a mean of 11 kJ/mol (3.7%), and passes the marks that were set beforehand.", "check_of_the_search": "Of 139 random reactions that were searched again, with 2.5 times the effort and other random starts, 0 of 263 species and 2 of 32 saddles came out over 4 kJ/mol lower. The largest fall in a barrier was 41 kJ/mol (13%). The reaction enthalpies moved by a mean of 0.1 kJ/mol (0.04%). That leaves out 1 whose repeat hadn't ended.", "products_less_reactants": {"enthalpy_at_298_K_kJ_per_mol": {"ωB97M-V": 83.2, "PBE0-D3(BJ)": 91.9, "r²SCAN-D4": 83.7, "ωB97M(2)": 87.1, "CCSD(T)": 85.1}, "agreement": "The 5 values agree on its sign. They span 9 kJ/mol, or 11% of ωB97M-V's.", "its_parts_kJ_per_mol": {"ωB97M-V electronic energy": 98.5, "spin–orbit shift": 0.0, "PBE0-D3(BJ) zero-point energy": -17.9, "heating to 298 K": 2.6}, "PBE0-D3(BJ)_entropy_at_298_K_J_per_mol_K": 193, "ωB97M-V_Gibbs_energy_at_1_bar_kJ_per_mol": {"298 K": 26, "500 K": -15, "700 K": -55}, "D3(BJ)_dispersion's_part_of_PBE0's_value_kJ_per_mol": 22.2}, "barrier": {"path": "One step, in the reactant's spin, in which a hydrogen moves from the alkyl group's second carbon to the ligand's donor atom, whose bond to that group breaks. No other mechanism was searched, and one may be faster.", "search": "It's the lowest found in 16 tries with the learned potential OrbMol-v2, refined in PBE0-D3(BJ). It was followed downhill to both sides in PBE0-D3(BJ) too.", "check_against_measurements": "This kind of step is unchecked, as the check had no such case. A check on 9 measured activation energies (of β-hydride elimination from alkyls of B, Al and Ga, and of the decay of SiH4, Si2H6 and GeH4) missed its marks, as only 5 gave a saddle in PBE0. With ωB97M-V added for such saddles, 9 of the same cases give one, and ωB97M-V is off by a mean of 10 kJ/mol (6.3%), and most on Si2H6, whose saddle lies under its products. Its changes between like molecules are 83% off, and too few are clear for a verdict.", "from_the_separate_reactants_to_the_saddle_without_tunnelling": {"enthalpy_at_298_K_kJ_per_mol": {"ωB97M-V": 175.0, "PBE0-D3(BJ)": 168.8, "r²SCAN-D4": 152.9, "ωB97M(2)": 185.0, "CCSD(T)": 191.1}, "agreement": "The 5 values agree on its sign. They span 38 kJ/mol, or 22% of ωB97M-V's.", "its_parts_kJ_per_mol": {"ωB97M-V electronic energy": 189.4, "spin–orbit shift": 0.0, "PBE0-D3(BJ) zero-point energy": -16.5, "heating to 298 K": 2.1}, "PBE0-D3(BJ)_entropy_at_298_K_J_per_mol_K": 20, "ωB97M-V_Gibbs_energy_at_1_bar_kJ_per_mol": {"298 K": 169, "500 K": 166, "700 K": 163}, "D3(BJ)_dispersion's_part_of_PBE0's_value_kJ_per_mol": 1.3}, "saddle_in_PBE0-D3(BJ)": {"imaginary_wavenumber_cm⁻¹": 556, "breaking": [{"bond": "C–H", "length_Å": 1.161, "order": 0.68}, {"bond": "S–C", "length_Å": 3.1, "order": 0.14}], "forming": [{"bond": "S–H", "length_Å": 2.172, "order": 0.14}], "moving_hydrogen's_intrinsic_charge_e": 0.27, "centre's_intrinsic_charge_e": 1.14, "atoms_Å": "Sn 0.000 0.000 0.000; Cl 1.718 1.087 -1.168; Cl -0.359 -1.879 -1.388; Cl -1.871 1.313 -0.380; C 3.453 -2.435 2.478; C 2.658 -2.718 1.276; C 3.086 -2.174 -0.013; C 1.521 -3.567 1.363; S 0.569 -0.591 2.125; H 2.864 -2.542 3.387; H 4.240 -3.204 2.506; H 3.934 -1.461 2.438; H 2.309 -2.234 -0.773; H 3.918 -2.818 -0.341; H 3.478 -1.161 0.071; H 0.803 -2.689 1.612; H 1.166 -3.992 0.429; H 1.483 -4.224 2.227"}}, "rates": {"method": "Transition-state theory for this one path, with no tunnelling or recrossing. It's capped where the step or its reverse would outrun the collisions of hard spheres 5 Å across. It's the forward rate alone, in the high-pressure limit, so a small molecule at a reactor's pressure can be far slower, and a surface far faster. The rates aren't checked against measurements, and an error of 10 kJ/mol changes one 8-fold at 300 °C. The methods share their entropies, whose error can be tenfold too, and isn't in the spread.", "200 °C": {"log10_of_the_rate_per_s": {"ωB97M-V": -5.4, "PBE0-D3(BJ)": -4.7, "r²SCAN-D4": -2.9, "ωB97M(2)": -6.5, "CCSD(T)": -7.1}, "spread_across_methods_in_powers_of_ten": 4.2, "in_ωB97M-V": {"set_by": "the saddle", "ΔH_kJ_per_mol": 175, "log10_of_the_prefactor_of_exp(−ΔH/RT)_per_s": 14.0}}, "300 °C": {"log10_of_the_rate_per_s": {"ωB97M-V": -2.0, "PBE0-D3(BJ)": -1.4, "r²SCAN-D4": 0.1, "ωB97M(2)": -2.9, "CCSD(T)": -3.4}, "spread_across_methods_in_powers_of_ten": 3.5, "in_ωB97M-V": {"set_by": "the saddle", "ΔH_kJ_per_mol": 175, "log10_of_the_prefactor_of_exp(−ΔH/RT)_per_s": 14.0}}, "400 °C": {"log10_of_the_rate_per_s": {"ωB97M-V": 0.5, "PBE0-D3(BJ)": 0.9, "r²SCAN-D4": 2.2, "ωB97M(2)": -0.3, "CCSD(T)": -0.8}, "spread_across_methods_in_powers_of_ten": 3.0, "in_ωB97M-V": {"set_by": "the saddle", "ΔH_kJ_per_mol": 175, "log10_of_the_prefactor_of_exp(−ΔH/RT)_per_s": 14.0}}}, "species": [{"species": "SnCl3(StBu)", "name": "(tert-butanethiolato)trichlorotin", "formula": "C4H9Cl3SSn", "spin": "singlet", "starts_relaxed": {"by the learned potential": 24, "by DFT, until clearly higher": 2}, "in_PBE0-D3(BJ)": {"bonds_to_the_centre": [{"ligand": "Cl", "count": 2, "distances_Å": {"Sn–Cl": 2.316}, "bond_order": 0.8, "relaxed_force_constant_N_per_m": 223, "ligand's_intrinsic_charge_e": -0.36}, {"ligand": "Cl", "count": 1, "distances_Å": {"Sn–Cl": 2.304}, "bond_order": 0.84, "relaxed_force_constant_N_per_m": 237, "ligand's_intrinsic_charge_e": -0.34}, {"ligand": "StBu", "count": 1, "distances_Å": {"Sn–S": 2.356}, "bond_order": 0.96, "relaxed_force_constant_N_per_m": 210, "ligand's_intrinsic_charge_e": -0.12}], "angles_degrees": {"Cl–Sn–Cl": [105, 106, 108], "Cl–Sn–S": [108, 115]}, "centre's_charge_e": {"intrinsic": 1.18, "Bader": 1.92}, "dipole_moment_D": 4.02, "highest_filled_level_eV": -7.72, "orbital_gap_eV": 5.18, "zero_point_energy_kJ_per_mol": 334.6, "entropy_at_298_K_J_per_mol_K": 497, "strongest_harmonic_infrared_bands_[cm⁻¹,km/mol]": [[378, 60], [388, 73], [1181, 78], [1398, 30], [3125, 27]], "atoms_Å": "Sn 0.000 0.000 0.000; Cl 2.010 -0.041 1.151; Cl 0.578 0.482 -2.187; Cl -1.210 1.804 0.768; C 0.556 -3.631 1.336; C -0.166 -3.354 0.028; C 0.816 -3.098 -1.101; C -1.094 -4.509 -0.330; S -1.337 -1.923 0.257; H -0.153 -3.817 2.143; H 1.186 -4.518 1.219; H 1.196 -2.797 1.624; H 0.307 -2.811 -2.021; H 1.388 -4.010 -1.292; H 1.540 -2.321 -0.843; H -1.843 -4.676 0.446; H -1.606 -4.327 -1.275; H -0.500 -5.421 -0.428"}}, {"species": "SnCl3(SH)", "name": "trichloro(sulfanyl)tin", "formula": "HCl3SSn", "spin": "singlet", "starts_relaxed": {"by the learned potential": 24, "by DFT, until clearly higher": 4}, "in_PBE0-D3(BJ)": {"bonds_to_the_centre": [{"ligand": "Cl", "count": 3, "distances_Å": {"Sn–Cl": 2.303}, "bond_order": 0.83, "relaxed_force_constant_N_per_m": 237, "ligand's_intrinsic_charge_e": -0.35}, {"ligand": "SH", "count": 1, "distances_Å": {"Sn–S": 2.366}, "bond_order": 0.94, "relaxed_force_constant_N_per_m": 213, "ligand's_intrinsic_charge_e": -0.18}], "angles_degrees": {"Cl–Sn–Cl": [106, 109], "Cl–Sn–S": [108, 112, 113]}, "centre's_charge_e": {"intrinsic": 1.21, "Bader": 1.95}, "dipole_moment_D": 1.68, "highest_filled_level_eV": -8.49, "orbital_gap_eV": 5.61, "zero_point_energy_kJ_per_mol": 33.4, "entropy_at_298_K_J_per_mol_K": 400, "strongest_harmonic_infrared_bands_[cm⁻¹,km/mol]": [[116, 11], [125, 25], [392, 178], [735, 3], [2695, 8]], "atoms_Å": "Sn 0.000 0.000 0.000; Cl 1.968 0.535 1.070; Cl -1.177 1.935 -0.391; Cl -1.193 -1.311 1.471; S 0.359 -1.074 -2.078; H 1.003 -2.094 -1.482"}}, {"species": "Me2C=CH2", "name": "isobutene", "formula": "C4H8", "smiles": "C=C(C)C", "spin": "singlet"}], "run_times": ["search over shapes, conformers and spins, with the learned potential OrbMol-v2, 3 runs (6 to 18 atoms): 18 to 86 s each on 4 vCPUs (AMD EPYC, Intel Xeon).", "PBE0-D3(BJ) relaxations and vibrations, in the DFT code (18 atoms): 382 s on 8 vCPUs (AMD EPYC).", "single points in four functionals, with PBE0's charges and bond orders, in the DFT code, 2 runs (18 atoms): 167 to 347 s each on 8 vCPUs (AMD EPYC).", "PBE0-D3(BJ) relaxations and vibrations, in the DFT code, 2 runs (6 to 12 atoms): 16 to 397 s each on 4 vCPUs (AMD EPYC).", "single points in four functionals, with PBE0's charges and bond orders, in the DFT code, 2 runs (6 to 12 atoms): 53 to 64 s each on 4 vCPUs (AMD EPYC).", "PBE0 single points without and with spin–orbit coupling, in the DFT code, 2 runs (18 atoms): 28 to 48 s each on 8 vCPUs (AMD EPYC).", "CCSD(T) in a triple-zeta basis, and MP2 in a quadruple-zeta one, in the DFT code, 2 runs (18 atoms): 472 to 516 s each on 32 vCPUs (AMD EPYC).", "PBE0 single points without and with spin–orbit coupling, in the DFT code, 2 runs (6 to 12 atoms): 4 to 8 s each on 4 vCPUs (AMD EPYC).", "CCSD(T) in a triple-zeta basis, and MP2 in a quadruple-zeta one, in the DFT code (6 atoms): 34 s on 16 vCPUs (AMD EPYC).", "CCSD(T) in a triple-zeta basis, and MP2 in a quadruple-zeta one, in the DFT code (12 atoms): 16 s on 8 vCPUs (AMD EPYC).", "search for the saddle point, with the learned potential OrbMol-v2 (18 atoms): 184 s on 4 vCPUs (AMD EPYC).", "PBE0-D3(BJ) saddle search and vibrations, in the DFT code (18 atoms): 933 s on 8 vCPUs (AMD EPYC)."]}